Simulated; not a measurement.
{"step": "Ni(CH3N(CH2)CH2CH(CH3)O)(dmap)* → Ni(dmap)* + CH3N(CH2)CH2CH(CH3)O*", "abbreviations": {"dmap": "1-dimethylamino-2-propoxide, C5H12NO"}, "face": "δ-Ni₂Si(100)", "about": "Part of a network of reactions for the thermal atomic layer deposition of Ni2Si on itself. The slab was cut from the crystal at rev-vdW-DF2's lattice (a = 5.016, b = 3.715, c = 7.040 Å), and is 6.9 Å thick, with its lowest 44% of atoms held and Ni outermost. In rev-vdW-DF2 it had the lowest surface energy, by only 1 to 3%, of 57 endings of 9 low-index faces that aren't polar, each in its smallest cell, at chemical potentials midway between those of the film's equilibria with its two neighbouring solids. In rev-vdW-DF2's tests of this slab with Cl, CO and an adatom, a finer k-mesh than the energies' moved an energy of adsorption by up to 0.007 eV (0.5%), a wider cell (where the site was the same) by 0.009 eV (0.7%), and more held layers by 0.07 eV (5.0%), where the percentages are of those energies' mean size. The film is taken to be this form of the crystal, though it may grow in another, or be amorphous.", "method": "Plane-wave PAW DFT in our DFT code. rev-vdW-DF2 made the structures and vibrations, from starts that learned potentials proposed, and r²SCAN+rVV10, optB88-vdW and RPBE are single points on those structures. optB88-vdW is close kin to rev-vdW-DF2, so their agreement shows little, and RPBE has no dispersion, so it binds large fragments too weakly. A star marks what is adsorbed. Each fragment is alone in its cell on a clean face, where a film that grows is crowded and rough. Energies are electronic, with no zero-point energy unless they say so. The slab is Ni72Si36, with its lowest 48 atoms held, in a cell of 1.57 nm² by 25 Å, with a dipole correction. Its k-mesh is 2×2 shifted for structures and 2×2 shifted for energies, which are extrapolated from a Gaussian smearing of 0.2 eV. Each energy had a search for lower electronic states. rev-vdW-DF2's also tested for a magnet, and the other methods have spin only where it found one. Wavenumbers are with the slab held still, so by the reduced mass the stretch of a bond to one of its atoms is too low, by up to about half where that atom is much the lighter. Reactants and products are each at their lowest found, and apart, from runs that aren't among those timed here. Atoms count as bonded within 1.22 times the sum of their covalent radii plus 0.1 Å, and hollows of different stacking aren't told apart.", "search": "The learned potential PET-MAD began 32 scans, and refined the lowest, which it also tried at 24 other places. Another learned potential climbed from 32 copies of the lowest tops. DFT tried 4 of the lowest paths, and a lower one may exist. Moves between sites and conformers are taken to be faster than the step. One calculator jumped between all these structures, which is the likely cause of any warning on its trajectory's energy.", "known_errors": ["Against 15 barriers of small molecules on Ru, Rh, Ir and NiAl, derived from measurements (three are those of functionals that match molecular beams, one of them RPBE), the mean absolute error was 0.41 eV (46% of the mean size) in rev-vdW-DF2, 0.50 (55%) in r²SCAN+rVV10, 0.35 (39%) in optB88-vdW and 0.16 (18%) in RPBE. On average rev-vdW-DF2 put the 7 from the gas 0.56 eV (77%) too low, the 5 splittings on the surface 0.29 eV (31%) too low and the 3 recombinations 0.28 eV (22%) too high. In rev-vdW-DF2, 29 differences between them of over 0.2 eV (0.87 on average) were 58% off, and 86% had the right sign. So rev-vdW-DF2 missed our pass mark (0.2 eV and 25%, with differences under 50% off and 85% right in sign). RPBE met it. Trends between faces are barely tested. No measured case had a halogen, a precursor or a large ligand, or was on Mo or a silicide.", "In all 26 whole reactions that were checked against tabulated enthalpies (of metal halides, carbonyls and RuO₄), all four methods put the way from the gaseous precursor to the film too far uphill, by a mean 1.6 to 1.9 eV a molecule (47% to 57% of the mean size). Their spread doesn't show this error, and how it's shared among the steps is unknown.", "A random 162 steps were searched again on PET-MAD alone, about three times as hard and from another seed. In rev-vdW-DF2 its top was over 0.1 eV lower (about 14% of a typical barrier) in 24, and that much higher in 11. Only 10 of the lower ones were converged saddles that lead to the products, and those were at most 0.5 eV lower.", "As a test of the program alone, VASP made r²SCAN+rVV10 single points on the same structures for 1099 steps of smaller fragments without spin. Its barriers differed from our DFT code's by a mean 0.004 eV (0.6% of their mean size), and by at most 0.03."], "outcome": "The top is a saddle that was converged on DFT's forces, with a negative curvature along its mode. DFT relaxations from its two sides gave the structures before and after it. Those could stop at 0.05 eV/Å, so either may be a shelf and no true minimum.", "top_above_the_reactants_eV": {"rev-vdW-DF2": 0.75, "r²SCAN+rVV10": 0.89, "optB88-vdW": 0.71, "RPBE": 0.45, "range": "0.44 eV, 63% of their mean size (0.18 eV without RPBE)"}, "reaction_energy_eV": {"rev-vdW-DF2": -0.85, "r²SCAN+rVV10": -0.76, "optB88-vdW": -0.97, "RPBE": -1.38, "range": "0.62 eV, 63% of their mean size (0.21 eV without RPBE)", "signs": "agree"}, "rates": {"about": "By transition-state theory, at kT/h over the highest in free energy of the top and the two sides, with no tunnelling, diffusion or count of equivalent paths. Where two fragments meet, a constant is per site, and is to be multiplied by both coverages. The adsorbate's atoms vibrate harmonically on a rigid slab, with imaginary modes and those under 50 cm⁻¹ raised to that, which understates the entropy of what is loosely bound.", "°C": [200, 300, 400], "forward": {"rev-vdW-DF2_zero_point_change_to_the_top_eV": -0.01, "rev-vdW-DF2_prefactor_over_the_top_at_300_°C_per_s": "9.7e+12", "log10_rate_constant_per_s": {"rev-vdW-DF2": [5.0, 6.5, 7.5], "r²SCAN+rVV10": [3.5, 5.2, 6.4], "optB88-vdW": [5.4, 6.8, 7.8], "RPBE": [8.2, 9.1, 9.7], "range": [4.7, 3.9, 3.3], "range_without_RPBE": [1.9, 1.6, 1.4]}}, "backward": {"rev-vdW-DF2_zero_point_change_to_the_top_eV": -0.04, "rev-vdW-DF2_prefactor_over_the_top_at_300_°C_per_s": "2.8e+12", "log10_rate_constant_per_s": {"rev-vdW-DF2": [-4.2, -1.2, 0.8], "r²SCAN+rVV10": [-4.7, -1.6, 0.5], "optB88-vdW": [-5.0, -2.0, 0.2], "RPBE": [-6.7, -3.3, -0.9], "range": [2.5, 2.1, 1.7], "range_without_RPBE": [0.8, 0.8, 0.6]}}}, "in_rev-vdW-DF2": {"apart": {"Ni(CH3N(CH2)CH2CH(CH3)O)(dmap)*": "Ni to 3 Ni and 3 Si; C to 2 Ni; O to 1 Ni and 1 Si; O to 1 Si; N to 1 Ni", "Ni(dmap)*": "Ni to 3 Ni and 3 Si; O to 1 Ni and 1 Si", "CH3N(CH2)CH2CH(CH3)O*": "C to 1 Ni; N to 1 Ni; O to 1 Ni and 1 Si"}, "along_the_path": {"before": {"eV_against_the_top_on_the_structures_mesh": -0.01, "parting_Ni1–O19_Å": 2.05, "bonded": "Ni to 3 Ni and 3 Si; C to 1 Ni; N to 1 Ni (×2); O to 1 Ni; O to 1 Si"}, "top": {"eV_against_the_top_on_the_structures_mesh": 0.0, "parting_Ni1–O19_Å": 2.19, "bonded": "Ni to 3 Ni and 3 Si; C to 1 Ni; N to 1 Ni (×2); O to 1 Ni; O to 1 Si"}, "after": {"eV_against_the_top_on_the_structures_mesh": -0.7, "parting_Ni1–O19_Å": 3.31, "bonded": "Ni to 3 Ni and 3 Si; C to 1 Ni; N to 1 Ni (×2); O to 1 Ni and 1 Si; O to 1 Si"}}, "at_the_top": {"bonds_to_the_slab_Å": {"Ni1–Si(s)": [2.3, 2.58, 2.69], "Ni1–Ni(s)": [2.35, 2.49, 2.5], "C2–Ni(s)": [1.95], "N5–Ni(s)": [2.03], "O19–Ni(s)": [2.01], "O26–Si(s)": [1.78], "N30–Ni(s)": [2.06]}, "own_bonds_Å": {"C2–N5": 1.42, "N5–C6": 1.47, "N5–C10": 1.48, "C10–C13": 1.52, "C13–C15": 1.53, "Ni1–O19": 2.19, "C13–O19": 1.42, "C20–C24": 1.52, "Ni1–O26": 2.07, "C24–O26": 1.44, "C24–C27": 1.53, "C27–N30": 1.49, "N30–C31": 1.49, "N30–C35": 1.49}, "bader_charge_e": -1.04, "bader_charges_e": {"Ni1": 0.23, "C2": 0.19, "N5": -1.0, "C6": 0.3, "C10": 0.3, "C13": 0.54, "C15": 0.02, "O19": -1.07, "C20": 0.01, "C24": 0.49, "O26": -1.29, "C27": 0.3, "N30": -0.92, "C31": 0.28, "C35": 0.29}, "work_function_eV": {"clean": 4.96, "with_it": 3.39}, "d_band_centre_of_the_bonded_atoms_when_clean_eV": -1.5, "largest_move_of_a_slab_atom_Å": 0.4, "wavenumbers_cm-1": "51 63 66 72 81 87 106 125 135 156 157 188 189 191 201 214 229 240 247 272 281 292 301 322 338 344 358 373 399 413 445 450 482 486 490 517 535 649 682 776 809 829 851 890 897 905 915 947 965 986 990 1037 1046 1050 1053 1072 1080 1113 1114 1143 1153 1161 1193 1208 1239 1255 1290 1295 1304 1321 1335 1343 1346 1360 1371 1384 1389 1399 1404 1411 1413 1419 1420 1426 1428 1431 1434 1438 1441 1447 1461 2846 2863 2874 2875 2881 2883 2888 2921 2935 2948 2950 2967 2971 2986 2999 3004 3007 3010 3017 3022 3024 3076 3096", "structure_Å": "Ni1 0.00 0.00 0.54; C2 -0.28 -4.61 1.85; H3 0.25 -5.55 2.02; H4 -1.32 -4.60 2.17; N5 0.46 -3.44 2.15; C6 1.85 -3.64 2.58; H7 2.43 -2.73 2.40; H8 2.31 -4.46 1.99; H9 1.87 -3.91 3.65; C10 -0.17 -2.38 2.98; H11 0.49 -1.49 2.90; H12 -0.14 -2.73 4.03; C13 -1.58 -1.94 2.63; H14 -2.23 -2.83 2.50; C15 -2.15 -1.09 3.77; H16 -1.51 -0.22 3.96; H17 -2.25 -1.67 4.70; H18 -3.15 -0.73 3.48; O19 -1.61 -1.19 1.43; C20 1.08 1.84 2.99; H21 1.01 2.63 2.23; H22 1.26 2.30 3.98; H23 0.10 1.34 3.01; C24 2.15 0.82 2.65; H25 2.05 -0.02 3.37; O26 1.88 0.24 1.36; C27 3.62 1.22 2.84; H28 3.78 1.34 3.93; H29 4.23 0.37 2.50; N30 4.18 2.43 2.17; C31 5.63 2.42 2.49; H32 6.11 3.29 2.02; H33 5.77 2.46 3.58; H34 6.10 1.51 2.08; C35 3.63 3.69 2.74; H36 2.59 3.84 2.45; H37 3.72 3.67 3.84; H38 4.21 4.53 2.34; Ni(s) 0.47 0.40 -1.87; Si(s) -0.85 -1.63 -0.85; Si(s) -0.40 2.31 -0.53; Si(s) 2.50 0.51 -0.29; Ni(s) -1.81 0.51 -0.88; Ni(s) 1.43 -1.58 -0.78; Ni(s) 0.11 -3.70 0.17; Ni(s) -3.05 -1.59 0.08; Ni(s) 3.89 2.40 0.12"}}, "notes": ["Whatever has over nine atoms other than H is in a wider cell than the rest. Each energy is taken against its own cell's clean slab."], "doubts": ["Some of these results are doubtful; see the notes after them."], "notes_on_the_results": {"doubts": ["On a rigid slab the saddle has no imaginary mode, so its lowest one is left out of the rates."]}, "run_times": ["a search for a fragment's poses with the learned potential PET-MAD (146 atoms): 1,578 s on 16 vCPUs (AMD EPYC).", "a search for a step's saddles with the learned potential PET-MAD (146 atoms): 3,594 s on 16 vCPUs (Intel Xeon).", "rev-vdW-DF2 search for a saddle and its ends in our DFT code, with the learned potential PET-MAD choosing the steps, 2 runs (146 atoms): 1,238 to 6,680 s each on 16 vCPUs (Intel Xeon).", "rev-vdW-DF2 relaxation of a slab in our DFT code (108 atoms): 70 s on 16 vCPUs (AMD EPYC).", "rev-vdW-DF2 single point on a slab in our DFT code, with a search for lower electronic states, 3 runs (108 to 146 atoms): 65 to 1,267 s each on 16 vCPUs (AMD EPYC, Intel Xeon).", "r²SCAN+rVV10 single point on a slab in our DFT code, with a search for lower electronic states, 2 runs (108 to 146 atoms): 272 to 309 s each on 16 vCPUs (AMD EPYC).", "optB88-vdW single point on a slab in our DFT code, with a search for lower electronic states, 2 runs (108 to 146 atoms): 76 to 209 s each on 16 vCPUs (AMD EPYC, Intel Xeon).", "RPBE single point on a slab in our DFT code, with a search for lower electronic states, 2 runs (108 to 146 atoms): 48 to 70 s each on 16 vCPUs (AMD EPYC).", "searches for saddles and their ends with a learned potential, and not DFT (146 atoms): 43 s on one shared H100.", "rev-vdW-DF2 force constants of an adsorbate by finite differences in our DFT code, 7 runs (146 atoms): 1,012 to 4,450 s each on 16 vCPUs (AMD EPYC, Intel Xeon)."]}